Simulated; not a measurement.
{"material": "ScIr on O-terminated diamond(111)", "family": "contacts to diamond", "design": {"semiconductor": "diamond", "face": "(111)", "contact": "ScIr", "termination": "O"}, "name": "ScIr on O-terminated diamond(111)", "semiconductor": "diamond", "semiconductor_face": "(111)", "contact": "ScIr", "contact_structure": "relaxed from COD 1537629", "contact_space_group": "Pm-3m", "spin": "none, so any magnetic order is left out", "terminating_element": "O", "segregated_element": null, "method": "Periodic cells of alternating semiconductor and contact, each with two interfaces and its own orientation of the contact, which takes the strain. The learned potential PET-MAD chose each cell's endings and arrangement. Our DFT code then relaxed all but the semiconductor's middle in r²SCAN (PAW, 480 eV). A barrier joins r²SCAN's Fermi level to the bulk's HSE06 band edges through the electrostatic potential in that middle, with spin–orbit coupling in the valence edge. It and the interface energy are means of the cell's two interfaces. The interface energy is against the bulk semiconductor and the strained contact, whose strain energy is the learned potential's, at the chemical potentials given, which are in the middle of any range that is left free, and against the pure element for any added atoms. That with no reservoir has each cell at the potentials that favour it least, of those that the two crystals allow. A relaxation has settled once its forces are under 0.12 eV/Å and the next step promises under 0.03 eV, or once they are under 0.35 eV/Å and two steps have gained under 0.03 eV.", "check_against_measurements": {"summary": "This method failed its comparison with measurements on such contacts. Against published hole barriers of 38 contacts on bare or terminated diamond, it was 0.62 eV off (root mean square), and 0.31 eV too high on average. The difference between two contacts or terminations was 0.66 eV off, which ties with the 0.67 eV of predicting none. Compounds and interface energies are unchecked. That comparison came before terminated faces were made to keep their order, and a rerun of most of those cases was no better. The calculated gap is 5.30 eV, against a measured 5.47 (as quoted by Baumann and Nemanich, Journal of Applied Physics 83, 2072, 1998). So these values are this method's, and aren't known to be a real contact's.", "properties": {}}, "notes": ["with one cell, the barrier is that of the arrangement found, and another search could give a different one", "the interface energy includes the added atoms' binding, against their own gas or crystal, so it can be negative", "every interface is clean and at 0 K; the search lets the outer 3 to 4 Å of each crystal mix, which for a reactive metal can take up most or all of the contact, as that may be only 11 Å thick", "the search is short and can miss the lowest arrangement, and the barriers have no image lowering or band bending", "the k-mesh is shifted to leave out the zone's centre, so states at a band's very edge aren't sampled; a negative barrier means that the Fermi level lies in the band, and its size is rough", "VASP supplied the band edges' small steps from the k-mesh to the true extrema, and the spin–orbit shift", "each face has one terminating atom for each of its outer atoms, and the search favoured arrangements that keep that layer on it under the contact"], "electron_barrier_eV": 4.36, "hole_barrier_eV": 0.94, "hse06_band_gap_eV": 5.3, "interface_energy_J_per_m2": -6.57, "interface_energy_with_no_reservoir_J_per_m2": -5.65, "values_are": "means over the cells", "cells_without_a_result": 0, "barrier_standard_error_eV": 0.52, "barrier_standard_error_is": "from the 0.52 eV by which such a contact's cells usually scatter", "chemical_potentials_against_the_elements_eV": {"C": 0.0, "Sc": -1.14, "Ir": -1.14}, "cells": [{"contact_face": "(100)", "contact_strains_percent": [-0.2, -4.0], "area_angstrom2": 49.4, "formula": "C198Ir20O18Sc25", "electron_barrier_eV": 4.36, "hole_barrier_eV": 0.94, "interface_energy_J_per_m2": -6.57, "k_mesh": [6, 2, 1], "largest_force_eV_per_angstrom": 0.048, "relaxation_settled": true, "thickest_mixed_layer_angstrom": 0.0, "contact_atoms": 45, "contact_atoms_over_3.6_angstrom_from_the_semiconductors": 35, "structure_from_the_learned_potential": {"lattice_angstrom": [[0.0, 4.361, 0.0], [-11.33, -2.18, 0.0], [1.787, -0.726, 40.225]], "species": ["Ir", "Ir", "Ir", "Ir", "Ir", "Sc", "Sc", "Sc", "Sc", "Sc", "O", "O", "O", "O", "O", "O", "O", "O", "O", "C", "C", "C", "C", "C", "C", "C", "C", "C", "C", "C", "C", "C", "C", "C", "C", "C", "C", "C", "C", "C", "C", "C", "C", "C", "C", "C", "C", "C", "C", "C", "C", "C", "C", "C", "C", "C", "C", "C", "C", "C", "C", "C", "C", "C", "C", "C", "C", "C", "C", "C", "C", "C", "C", "C", "C", "C", "C", "C", "C", "C", "C", "C", "C", "C", "C", "C", "C", "C", "C", "C", "C", "C", "C", "C", "C", "C", "C", "C", "C", "C", "C", "C", "C", "C", "C", "C", "C", "C", "C", "C", "C", "C", "C", "C", "C", "C", "C", "C", "C", "C", "C", "C", "C", "C", "C", "C", "C", "C", "C", "C", "C", "C", "C", "C", "C", "C", "C", "C", "C", "C", "C", "C", "C", "C", "C", "C", "C", "C", "C", "C", "C", "C", "C", "C", "C", "C", "C", "C", "C", "C", "C", "C", "C", "C", "C", "C", "C", "C", "C", "C", "C", "C", "C", "C", "C", "C", "C", "C", "C", "C", "C", "C", "C", "C", "C", "C", "C", "C", "C", "C", "C", "C", "C", "C", "C", "C", "C", "C", "C", "C", "C", "C", "C", "C", "C", "C", "C", "C", "C", "C", "C", "C", "C", "C", "C", "C", "C", "O", "O", "O", "O", "O", "O", "O", "O", "O", "Sc", "Sc", "Sc", "Sc", "Sc", "Ir", "Ir", "Ir", "Ir", "Ir", "Sc", "Sc", "Sc", "Sc", "Sc", "Ir", "Ir", "Ir", "Ir", "Ir", "Sc", "Sc", "Sc", "Sc", "Sc", "Ir", "Ir", "Ir", "Ir", "Ir", "Sc", "Sc", "Sc", "Sc", "Sc"], "cartesian_positions_angstrom": [[-3.743, 3.243, -15.184], [-1.461, 1.112, -15.184], [-6.023, 1.109, -15.185], [-10.529, 1.074, -15.19], [-8.28, -1.1, -15.191], [-8.317, 1.05, -13.279], [-10.477, -1.153, -13.276], [-6.085, -0.993, -13.252], [-1.41, 3.376, -13.248], [-3.752, 0.974, -13.247], [-2.534, 0.007, -11.93], [-5.008, 0.016, -11.931], [-9.999, 0.097, -11.927], [-0.058, 4.322, -11.928], [-8.882, 2.274, -11.927], [-7.483, -0.052, -11.924], [-3.776, 2.259, -11.893], [-1.221, 2.104, -11.89], [-6.35, 2.102, -11.896], [-10.057, 0.024, -10.552], [-2.523, 0.003, -10.546], [-5.026, 0.006, -10.548], [-8.83, 2.199, -10.549], [-7.537, -0.013, -10.544], [-0.013, 4.354, -10.549], [-3.78, 2.199, -10.532], [-1.245, 2.159, -10.528], [-6.311, 2.157, -10.532], [-8.81, 0.731, -10.027], [-10.077, -1.443, -10.026], [-3.776, 0.734, -10.012], [-2.513, 2.906, -10.012], [-5.044, 2.908, -10.014], [-7.56, 2.904, -10.011], [-11.325, 0.73, -10.012], [-1.26, 0.717, -10.004], [-6.291, 0.718, -10.002], [-8.807, 0.728, -8.49], [-10.074, -1.451, -8.486], [-3.776, 0.727, -8.479], [-2.518, 2.898, -8.476], [-5.036, 2.908, -8.479], [-11.328, 0.732, -8.48], [-7.562, 2.908, -8.479], [-1.254, 0.727, -8.474], [-6.294, 0.721, -8.471], [-10.065, 1.453, -7.968], [-3.774, -0.724, -7.964], [-11.324, -0.721, -7.959], [-8.816, -0.723, -7.967], [-1.264, 3.635, -7.957], [-5.035, 1.454, -7.962], [-2.518, 1.444, -7.956], [-7.557, 1.454, -7.962], [-6.298, -0.733, -7.961], [0.002, 1.454, -6.418], [-10.073, 1.46, -6.426], [-3.776, -0.723, -6.424], [-1.252, 3.629, -6.416], [-5.036, 1.451, -6.42], [-2.521, 1.455, -6.418], [-6.3, -0.732, -6.424], [-7.552, 1.453, -6.423], [-8.812, -0.73, -6.426], [-6.296, 2.177, -5.905], [-7.555, -0.001, -5.909], [-1.261, 2.176, -5.903], [-8.811, 2.178, -5.907], [-11.329, -2.177, -5.901], [-10.067, 0.003, -5.909], [-5.041, -0.006, -5.908], [-3.778, 2.184, -5.907], [-2.512, -0.0, -5.912], [-8.814, 2.179, -4.369], [-6.297, 2.177, -4.365], [-7.555, -0.004, -4.369], [-1.261, 2.178, -4.364], [-2.521, -0.001, -4.373], [-11.327, -2.174, -4.365], [-10.072, 0.002, -4.368], [-5.035, -0.001, -4.368], [-3.771, 2.184, -4.37], [-5.034, 2.905, -3.858], [-2.517, 2.908, -3.852], [-3.778, 0.73, -3.857], [-0.0, 2.91, -3.856], [-1.262, 0.723, -3.856], [-8.813, 0.726, -3.855], [-10.069, -1.45, -3.854], [-6.296, 0.723, -3.855], [-7.556, -1.459, -3.852], [-5.036, 2.907, -2.313], [-2.518, 2.907, -2.313], [-3.777, 0.727, -2.313], [0.0, 2.907, -2.313], [-1.259, 0.727, -2.313], [-8.812, 0.727, -2.313], [-10.071, -1.454, -2.313], [-6.294, 0.727, -2.313], [-7.553, -1.454, -2.313], [-3.777, -0.727, -1.799], [-1.259, 3.634, -1.799], [-2.518, 1.454, -1.799], [-10.071, 1.454, -1.799], [0.0, 1.454, -1.799], [-7.553, 1.454, -1.799], [-8.812, -0.727, -1.799], [-5.036, 1.454, -1.799], [-6.294, -0.727, -1.799], [-3.777, -0.727, -0.257], [-1.259, 3.634, -0.257], [-2.518, 1.454, -0.257], [-10.071, 1.454, -0.257], [0.0, 1.454, -0.257], [-7.553, 1.454, -0.257], [-8.812, -0.727, -0.257], [-5.036, 1.454, -0.257], [-6.294, -0.727, -0.257], [-2.518, 0.0, 0.257], [0.0, 4.361, 0.257], [-1.259, 2.18, 0.257], [-8.812, 2.18, 0.257], [-10.071, 0.0, 0.257], [-6.294, 2.18, 0.257], [-7.553, 0.0, 0.257], [-3.777, 2.18, 0.257], [-5.036, 0.0, 0.257], [-2.518, 0.0, 1.799], [0.0, 4.361, 1.799], [-1.259, 2.18, 1.799], [-8.812, 2.18, 1.799], [-10.071, 0.0, 1.799], [-6.294, 2.18, 1.799], [-7.553, 0.0, 1.799], [-3.777, 2.18, 1.799], [-5.036, 0.0, 1.799], [-1.259, 0.727, 2.313], [-10.071, -1.454, 2.313], [0.0, 2.907, 2.313], [-7.553, -1.454, 2.313], [-8.812, 0.727, 2.313], [-5.036, 2.907, 2.313], [-6.294, 0.727, 2.313], [-2.518, 2.907, 2.313], [-3.777, 0.727, 2.313], [-1.26, 0.723, 3.857], [-10.075, -1.454, 3.852], [0.002, 2.91, 3.854], [-7.553, -1.456, 3.854], [-8.811, 0.724, 3.855], [-5.039, 2.908, 3.856], [-6.295, 0.733, 3.855], [-2.517, 2.908, 3.856], [-3.779, 0.732, 3.853], [-1.257, 3.63, 4.371], [-10.068, 1.455, 4.368], [-5.035, 1.456, 4.376], [-7.555, 1.454, 4.368], [-2.518, 1.453, 4.37], [-6.298, -0.723, 4.364], [-3.778, -0.723, 4.361], [-8.813, -0.73, 4.364], [-11.332, -0.725, 4.365], [-1.26, 3.64, 5.908], [-7.559, 1.458, 5.906], [-2.515, 1.46, 5.907], [-10.077, 1.45, 5.909], [-5.032, 1.456, 5.915], [-6.294, -0.727, 5.903], [-3.779, 3.638, 5.903], [-8.81, -0.721, 5.903], [0.005, 1.454, 5.906], [-8.819, 2.186, 6.419], [-7.55, 0.004, 6.42], [-2.52, 0.006, 6.42], [-3.773, 2.186, 6.422], [-5.04, 0.001, 6.423], [-6.295, 2.18, 6.418], [-1.253, 2.185, 6.418], [-11.334, 2.182, 6.429], [-10.069, -0.001, 6.429], [-8.815, 2.192, 7.954], [-2.513, 0.003, 7.96], [-3.776, 2.175, 7.96], [-7.56, -0.002, 7.96], [-5.045, 0.005, 7.964], [-1.258, 2.19, 7.961], [-6.29, 2.182, 7.96], [-0.006, 4.352, 7.969], [-10.061, -0.001, 7.966], [-3.779, 0.724, 8.475], [-10.078, -1.457, 8.476], [-2.521, 2.912, 8.477], [-8.809, 0.744, 8.475], [-7.552, -1.457, 8.477], [-6.306, 0.728, 8.48], [-11.319, 0.717, 8.486], [-5.025, 2.909, 8.48], [-1.264, 0.733, 8.483], [-10.074, -1.457, 10.008], [-3.783, 0.729, 10.008], [-8.81, 0.734, 10.004], [-7.556, -1.452, 10.008], [-2.511, 2.91, 10.009], [-6.299, 0.722, 10.013], [-11.323, 0.721, 10.021], [-5.031, 2.904, 10.02], [-1.263, 0.727, 10.021], [-8.816, -0.711, 10.525], [-6.287, -0.744, 10.529], [-2.54, 1.47, 10.541], [-3.757, -0.71, 10.539], [-0.01, 1.432, 10.54], [-7.553, 1.456, 10.543], [-1.241, 3.62, 10.546], [-5.05, 1.439, 10.544], [-10.061, 1.455, 10.547], [-8.823, -0.665, 11.885], [-6.267, -0.808, 11.893], [-0.055, 1.362, 11.909], [-3.7, -0.641, 11.913], [-2.6, 1.53, 11.92], [-1.194, 3.565, 11.929], [-5.086, 1.408, 11.927], [-7.567, 1.458, 11.929], [-10.041, 1.472, 11.931], [-8.772, 2.424, 13.242], [-6.428, 0.47, 13.248], [-11.096, 0.456, 13.257], [-4.149, 2.473, 13.266], [-1.99, 0.333, 13.278], [-1.962, 2.534, 15.186], [-4.211, 0.346, 15.184], [-11.038, -1.8, 15.182], [-6.475, 2.564, 15.181], [-8.758, 0.336, 15.182], [-8.753, 2.531, 16.744], [-6.491, 0.367, 16.748], [-1.955, 0.357, 16.766], [-11.016, 0.366, 16.754], [-4.225, 2.534, 16.761], [-8.753, 0.358, 18.472], [-6.49, 2.542, 18.473], [-1.954, 2.54, 18.472], [-11.017, -1.818, 18.471], [-4.224, 0.359, 18.472], [-8.756, 2.538, 20.109], [-6.489, 0.359, 20.11], [-1.956, 0.358, 20.116], [-11.02, 0.359, 20.113], [-4.222, 2.539, 20.114], [-8.756, 0.358, 21.752], [-6.486, 2.54, 21.751], [-1.955, 2.538, 21.751], [-11.022, -1.818, 21.752], [-4.219, 0.362, 21.75], [-8.757, 2.534, 23.462], [-6.486, 0.356, 23.459], [-1.955, 0.35, 23.481], [-11.023, 0.367, 23.476], [-4.218, 2.547, 23.473]]}, "structure_relaxed_in_r2scan": {"lattice_angstrom": [[0.0, 4.361, 0.0], [-11.33, -2.18, 0.0], [1.789, -0.727, 40.215]], "species": ["Ir", "Ir", "Ir", "Ir", "Ir", "Sc", "Sc", "Sc", "Sc", "Sc", "O", "O", "O", "O", "O", "O", "O", "O", "O", "C", "C", "C", "C", "C", "C", "C", "C", "C", "C", "C", "C", "C", "C", "C", "C", "C", "C", "C", "C", "C", "C", "C", "C", "C", "C", "C", "C", "C", "C", "C", "C", "C", "C", "C", "C", "C", "C", "C", "C", "C", "C", "C", "C", "C", "C", "C", "C", "C", "C", "C", "C", "C", "C", "C", "C", "C", "C", "C", "C", "C", "C", "C", "C", "C", "C", "C", "C", "C", "C", "C", "C", "C", "C", "C", "C", "C", "C", "C", "C", "C", "C", "C", "C", "C", "C", "C", "C", "C", "C", "C", "C", "C", "C", "C", "C", "C", "C", "C", "C", "C", "C", "C", "C", "C", "C", "C", "C", "C", "C", "C", "C", "C", "C", "C", "C", "C", "C", "C", "C", "C", "C", "C", "C", "C", "C", "C", "C", "C", "C", "C", "C", "C", "C", "C", "C", "C", "C", "C", "C", "C", "C", "C", "C", "C", "C", "C", "C", "C", "C", "C", "C", "C", "C", "C", "C", "C", "C", "C", "C", "C", "C", "C", "C", "C", "C", "C", "C", "C", "C", "C", "C", "C", "C", "C", "C", "C", "C", "C", "C", "C", "C", "C", "C", "C", "C", "C", "C", "C", "C", "C", "C", "C", "C", "C", "C", "C", "C", "O", "O", "O", "O", "O", "O", "O", "O", "O", "Sc", "Sc", "Sc", "Sc", "Sc", "Ir", "Ir", "Ir", "Ir", "Ir", "Sc", "Sc", "Sc", "Sc", "Sc", "Ir", "Ir", "Ir", "Ir", "Ir", "Sc", "Sc", "Sc", "Sc", "Sc", "Ir", "Ir", "Ir", "Ir", "Ir", "Sc", "Sc", "Sc", "Sc", "Sc"], "cartesian_positions_angstrom": [[-3.745, 3.245, -15.17], [-1.465, 1.107, -15.169], [-6.027, 1.105, -15.17], [-10.532, 1.077, -15.174], [-8.282, -1.1, -15.175], [-8.318, 1.051, -13.274], [-10.484, -1.15, -13.273], [-6.084, -0.991, -13.247], [-1.415, 3.378, -13.245], [-3.753, 0.971, -13.253], [-2.535, 0.008, -11.938], [-5.007, 0.015, -11.937], [-9.998, 0.092, -11.932], [-0.059, 4.318, -11.934], [-8.888, 2.269, -11.934], [-7.486, -0.056, -11.933], [-3.782, 2.252, -11.904], [-1.222, 2.1, -11.902], [-6.344, 2.095, -11.907], [-10.05, 0.017, -10.553], [-2.52, -0.001, -10.548], [-5.027, -0.001, -10.548], [-8.83, 2.197, -10.553], [-7.534, -0.016, -10.548], [-0.014, 4.348, -10.548], [-3.776, 2.189, -10.541], [-1.247, 2.159, -10.538], [-6.306, 2.157, -10.54], [-8.803, 0.734, -10.03], [-10.08, -1.447, -10.03], [-3.776, 0.728, -10.02], [-2.515, 2.909, -10.019], [-5.04, 2.908, -10.021], [-7.56, 2.906, -10.018], [-11.323, 0.727, -10.019], [-1.262, 0.721, -10.011], [-6.291, 0.72, -10.011], [-8.806, 0.73, -8.486], [-10.075, -1.45, -8.486], [-3.776, 0.726, -8.481], [-2.514, 2.907, -8.481], [-5.039, 2.907, -8.482], [-11.326, 0.725, -8.481], [-7.556, 2.905, -8.48], [-1.261, 0.722, -8.477], [-6.292, 0.721, -8.477], [-10.069, 1.456, -7.969], [-3.777, -0.727, -7.966], [-11.331, -0.727, -7.965], [-8.814, -0.724, -7.969], [-1.257, 3.633, -7.961], [-5.035, 1.453, -7.964], [-2.518, 1.453, -7.964], [-7.552, 1.454, -7.964], [-6.297, -0.728, -7.961], [-0.0, 1.454, -6.424], [-10.07, 1.454, -6.426], [-3.776, -0.727, -6.424], [-1.258, 3.633, -6.422], [-5.035, 1.454, -6.424], [-2.518, 1.453, -6.424], [-6.296, -0.727, -6.422], [-7.553, 1.454, -6.424], [-8.813, -0.726, -6.426], [-6.294, 2.18, -5.909], [-7.554, 0.0, -5.91], [-1.259, 2.18, -5.909], [-8.812, 2.181, -5.91], [-11.329, -2.18, -5.91], [-10.071, 0.0, -5.911], [-5.036, -0.0, -5.91], [-3.776, 2.18, -5.909], [-2.518, -0.0, -5.909], [-8.812, 2.181, -4.369], [-6.295, 2.18, -4.368], [-7.554, 0.0, -4.368], [-1.259, 2.18, -4.368], [-2.517, -0.001, -4.368], [-11.329, -2.181, -4.369], [-10.071, 0.0, -4.369], [-5.035, -0.0, -4.368], [-3.776, 2.18, -4.368], [-5.036, 2.907, -3.854], [-2.517, 2.907, -3.854], [-3.776, 0.727, -3.854], [0.0, 2.907, -3.854], [-1.258, 0.726, -3.854], [-8.813, 0.727, -3.854], [-10.071, -1.454, -3.854], [-6.294, 0.727, -3.854], [-7.554, -1.453, -3.854], [-5.036, 2.907, -2.313], [-2.518, 2.907, -2.313], [-3.777, 0.727, -2.313], [0.0, 2.907, -2.313], [-1.259, 0.727, -2.313], [-8.812, 0.727, -2.313], [-10.071, -1.454, -2.313], [-6.294, 0.727, -2.313], [-7.553, -1.454, -2.313], [-3.777, -0.727, -1.799], [-1.259, 3.634, -1.799], [-2.518, 1.454, -1.799], [-10.071, 1.454, -1.799], [0.0, 1.454, -1.799], [-7.553, 1.454, -1.799], [-8.812, -0.727, -1.799], [-5.036, 1.454, -1.799], [-6.294, -0.727, -1.799], [-3.777, -0.727, -0.257], [-1.259, 3.634, -0.257], [-2.518, 1.454, -0.257], [-10.071, 1.454, -0.257], [0.0, 1.454, -0.257], [-7.553, 1.454, -0.257], [-8.812, -0.727, -0.257], [-5.036, 1.454, -0.257], [-6.294, -0.727, -0.257], [-2.518, 0.0, 0.257], [0.0, 4.361, 0.257], [-1.259, 2.18, 0.257], [-8.812, 2.18, 0.257], [-10.071, 0.0, 0.257], [-6.294, 2.18, 0.257], [-7.553, 0.0, 0.257], [-3.777, 2.18, 0.257], [-5.036, 0.0, 0.257], [-2.518, 0.0, 1.799], [0.0, 4.361, 1.799], [-1.259, 2.18, 1.799], [-8.812, 2.18, 1.799], [-10.071, 0.0, 1.799], [-6.294, 2.18, 1.799], [-7.553, 0.0, 1.799], [-3.777, 2.18, 1.799], [-5.036, 0.0, 1.799], [-1.259, 0.727, 2.313], [-10.071, -1.454, 2.313], [0.0, 2.907, 2.313], [-7.553, -1.454, 2.313], [-8.812, 0.727, 2.313], [-5.036, 2.907, 2.313], [-6.294, 0.727, 2.313], [-2.518, 2.907, 2.313], [-3.777, 0.727, 2.313], [-1.259, 0.727, 3.855], [-10.071, -1.454, 3.854], [-0.0, 2.907, 3.854], [-7.553, -1.453, 3.854], [-8.812, 0.727, 3.854], [-5.035, 2.907, 3.854], [-6.295, 0.726, 3.854], [-2.518, 2.907, 3.854], [-3.776, 0.727, 3.854], [-1.259, 3.634, 4.368], [-10.071, 1.453, 4.368], [-5.036, 1.453, 4.368], [-7.553, 1.454, 4.368], [-2.517, 1.454, 4.368], [-6.294, -0.727, 4.368], [-3.777, -0.726, 4.368], [-8.812, -0.726, 4.368], [-11.33, -0.727, 4.368], [-1.259, 3.634, 5.91], [-7.552, 1.454, 5.909], [-2.517, 1.453, 5.91], [-10.071, 1.454, 5.91], [-5.035, 1.454, 5.91], [-6.294, -0.726, 5.91], [-3.777, 3.634, 5.91], [-8.812, -0.727, 5.909], [-0.0, 1.453, 5.91], [-8.812, 2.181, 6.422], [-7.554, 0.0, 6.423], [-2.518, 0.0, 6.423], [-3.776, 2.181, 6.423], [-5.036, 0.0, 6.424], [-6.293, 2.181, 6.424], [-1.258, 2.18, 6.425], [-11.331, 2.18, 6.425], [-10.071, 0.0, 6.423], [-8.813, 2.181, 7.961], [-2.519, 0.002, 7.964], [-3.774, 2.183, 7.962], [-7.553, 0.0, 7.964], [-5.036, 0.001, 7.966], [-1.257, 2.18, 7.967], [-6.293, 2.181, 7.966], [-0.001, 4.36, 7.967], [-10.07, 0.0, 7.963], [-3.779, 0.732, 8.478], [-10.072, -1.453, 8.48], [-2.515, 2.912, 8.479], [-8.812, 0.731, 8.476], [-7.555, -1.454, 8.48], [-6.296, 0.727, 8.481], [-11.326, 0.725, 8.483], [-5.03, 2.908, 8.484], [-1.265, 0.726, 8.485], [-10.074, -1.455, 10.017], [-3.782, 0.734, 10.014], [-8.811, 0.732, 10.01], [-7.553, -1.456, 10.017], [-2.511, 2.913, 10.016], [-6.299, 0.724, 10.022], [-11.322, 0.721, 10.024], [-5.027, 2.905, 10.027], [-1.268, 0.723, 10.03], [-8.817, -0.707, 10.535], [-6.288, -0.739, 10.543], [-2.54, 1.477, 10.548], [-3.758, -0.702, 10.546], [-0.015, 1.438, 10.548], [-7.558, 1.458, 10.548], [-1.242, 3.623, 10.55], [-5.052, 1.448, 10.548], [-10.064, 1.46, 10.548], [-8.821, -0.656, 11.896], [-6.261, -0.807, 11.909], [-0.053, 1.364, 11.918], [-3.702, -0.635, 11.923], [-2.596, 1.538, 11.93], [-1.188, 3.569, 11.934], [-5.091, 1.413, 11.935], [-7.564, 1.458, 11.938], [-10.039, 1.469, 11.936], [-8.774, 2.421, 13.24], [-6.433, 0.47, 13.257], [-11.091, 0.453, 13.263], [-4.15, 2.473, 13.259], [-1.988, 0.332, 13.27], [-1.961, 2.535, 15.174], [-4.209, 0.348, 15.173], [-11.036, -1.804, 15.171], [-6.476, 2.561, 15.171], [-8.757, 0.337, 15.169], [-8.753, 2.53, 16.729], [-6.49, 0.368, 16.734], [-1.954, 0.357, 16.75], [-11.017, 0.366, 16.74], [-4.224, 2.535, 16.746], [-8.754, 0.358, 18.46], [-6.49, 2.542, 18.461], [-1.955, 2.539, 18.464], [-11.018, -1.819, 18.462], [-4.224, 0.358, 18.463], [-8.755, 2.54, 20.103], [-6.489, 0.36, 20.104], [-1.955, 0.359, 20.113], [-11.02, 0.36, 20.109], [-4.222, 2.54, 20.11], [-8.756, 0.358, 21.752], [-6.487, 2.539, 21.752], [-1.956, 2.538, 21.756], [-11.022, -1.818, 21.755], [-4.22, 0.362, 21.754], [-8.756, 2.536, 23.467], [-6.487, 0.357, 23.465], [-1.955, 0.351, 23.486], [-11.023, 0.368, 23.481], [-4.218, 2.548, 23.479]]}}], "notes_on_the_results": {"notes": ["the search could add or remove atoms at the chemical potentials given, as if from a reservoir, and the interface energy includes what that gained; had the two crystals been their only source, with pure elements left over, the same cells would give −5.65 J/m², or less if those elements reacted in turn"]}, "run_times": ["structure search with the learned potential PET-MAD, 4 runs (158 to 261 atoms): 986 to 1,869 s each on 16 vCPUs (AMD EPYC).", "r²SCAN relaxation in our DFT code (261 atoms): 804 s on 16 vCPUs (Intel Xeon).", "r²SCAN single point in our DFT code (261 atoms): 801 s on 16 vCPUs (Intel Xeon)."]}